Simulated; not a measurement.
{"formula": "Zr3FeAl3Sn2", "space_group": "P-62m", "property": "magnetic ordering temperature, exchange couplings and magnons", "method": {"name": "r²SCAN linear response, with a classical Monte Carlo", "program": "The DFT code and UppASD 6.0.2"}, "notes": ["The spins are turned slightly, with all the electrons free to relax, and the energy is mapped on E = −Σ J e·e over pairs of unit vectors, so a positive J favours parallel spins.", "The model leaves out anisotropy, which can hold a collinear order against a small gain.", "The Curie–Weiss temperature is much rougher than an ordering temperature, and can have the wrong sign where couplings compete.", "A coupling's neighbours are the number of such pairs that an atom of its first site has, on average.", "The values leave out spin–orbit coupling.", "The remaining notes are on the crystal's structure and ground state.", "r²SCAN puts the magnetic metals Cr, Fe and Co too low in energy beside many of their compounds, so one that has been made can seem unstable, most of all where that element is among its competing phases.", "r²SCAN can give a metal moments that are too large, or that the real one lacks, and can choose the wrong order."], "caution": "Some of these results are doubtful; see the notes after them.", "structure": {"cell": {"a": 7.003, "c": 4.036}, "sites": [["Zr", "3f", 0.37, 0, 0], ["Fe", "1a", 0, 0, 0], ["Al", "3g", 0.7762, 0, 0.5], ["Sn", "2d", "1/3", "2/3", 0.5]], "relaxed_in": "r²SCAN", "starting_structure": "a calculated one from the Alexandria database"}, "values": {"neel_temperature_K": null, "mean_field_temperature_K": null, "curie_weiss_temperature_K": -264, "model_keeps_the_order": false, "magnon_bandwidth_meV": null, "mean_spins_with_what_they_induce_μB": {"Fe": 1.07}, "chief_couplings": [{"pair": "Fe–Fe", "distance_Å": 4.04, "neighbours": 2, "spins": "opposed", "J_meV": -31.7}, {"pair": "Fe–Fe", "distance_Å": 8.08, "neighbours": 2, "spins": "parallel", "J_meV": -6.1}, {"pair": "Fe–Fe", "distance_Å": 8.08, "neighbours": 12, "spins": "opposed", "J_meV": 0.7}, {"pair": "Fe–Fe", "distance_Å": 12.78, "neighbours": 12, "spins": "opposed", "J_meV": -0.5}]}, "ground_state": {"method": "r²SCAN", "program": "dft", "energy_above_hull_meV_per_atom": 94, "magnetic_order": "antiferromagnetic"}, "notes_on_the_results": {"notes": ["With all its spins parallel, the crystal lies 20 meV per spin above this order in r²SCAN, which is far less than in the model. So its spins don't follow the model, and none of these values can be relied on.", "In this calculation it is a metal. The moment on Zr (0.16 μB) counts as induced, and not as a spin. Induced moments are by Hirshfeld's partitioning.", "All of one atom's couplings add up to: Fe +55.1 meV. In such a sum each counts as positive where it favours this order. The model fades them out between 12 and 24 Å, and each sum is of the faded ones, though the chief couplings are given whole. In the model, parallel spins lie 62 meV per spin above this order, with the structure held.", "Cooled in UppASD, the model ends in a spiral or canted state, 4.0 meV per spin below this order. That gain is 12.7% of the cooled state's energy. In that state the Fe–Fe pairs at 8.08 Å that are opposed in this order have a mean cosine of +0.50, and the Fe–Fe pairs at 16.17 Å that are parallel in this order have a mean cosine of −0.50.", "In a classical Monte Carlo (UppASD) the cooled state orders at 109 K, against 244 K in mean field. Since that state isn't the collinear order that was calculated, neither of its temperatures is given as a value. Couplings from small turns may not hold so far from the calculated order, so they suggest only that turning some spins would lower it. Moments this small change their size as they turn, which the model leaves out, so the temperatures may be wrong by a factor of two or more.", "The response is on a k-mesh of 294 points, with a smearing of 0.1 eV.", "A metal's distant couplings converge slowly. In our test on 142 metals of up to 16 atoms, by the force theorem, a k-mesh 1.5 times as fine, with the couplings faded out by 36 Å, changed the mean-field temperature by a median 1%. It changed those stiffnesses and magnon speeds that we would give as values by a median 3%, and one in ten by over 14%, and it reversed the order's stability against small turns in 9 of the metals."]}, "run_times": {"this_property": ["r²SCAN single point (18 atoms, 4×4×4 k-mesh, spin-polarised, light settings): 29 s on 4 vCPUs (Intel Xeon).", "r²SCAN single point with exchange couplings (18 atoms, 294 k-points, spin-polarised): 6.0 min on 16 vCPUs (Intel Xeon).", "UppASD, classical Heisenberg Monte Carlo temperature scan with the model's ground state (2 spins and 310 couplings per cell, supercells of some thousands of spins): 5.3 min on 2 vCPUs (AMD EPYC).", "Together these used 1.8 vCPU-hours."]}}